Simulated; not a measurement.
{"formula": "Ti3Te", "space_group": "P2_1/m", "property": "Bader charges", "method": {"name": "r²SCAN, with Bader's analysis of the density", "program": "our DFT code", "known_error": "In our tests on over 100 crystals, our DFT code's and VASP's mean charges of an element differed by 0.01 e in the median, and by about 0.3 e at most, in perchlorates, where our DFT code's match a calculation with all the electrons."}, "notes": ["Sites are numbered by element in the order of the structure's list, and are given only where an element's atoms differ by 0.05 e or more.", "A Bader charge is not an oxidation state: in a salt it's usually smaller, and in an alloy it also counts how the atoms share the space.", "Our own script averages the atoms' charges, and gives any maximum of the density on a bond between two like atoms of a non-metal or metalloid to those atoms.", "Electrons between the atoms, as in an electride, count as an atom's unless the density has a maximum there.", "The values leave out spin–orbit coupling."], "caution": "The crystal's structure or ground state is in some doubt; see the notes after the results.", "values": {"mean_charges_e": {"Ti": 0.48, "Te": -1.44}, "charges_of_unlike_sites_e": {"Ti1": 0.39, "Ti2": 0.68, "Ti3": 0.37}, "mean_basin_volumes_Å3": {"Ti": 15.2, "Te": 29.2}}, "structure": {"cell": {"a": 6.202, "b": 3.605, "c": 7.113, "beta": 109.85}, "sites": [["Ti", "2e", 0.0632, 0.25, 0.3805], ["Ti", "2e", 0.2975, 0.25, 0.8815], ["Ti", "2e", 0.6024, 0.25, 0.3852], ["Te", "2e", 0.7411, 0.25, 0.825]], "relaxed_in": "r²SCAN", "starting_structure": "a calculated one from the Alexandria database"}, "ground_state": {"method": "r²SCAN", "program": "our DFT code", "energy_above_hull_meV_per_atom": 67, "magnetic_order": "antiferromagnetic"}, "notes_on_the_results": {"notes": ["The remaining notes are on the crystal's structure and ground state.", "Another structure of this formula, one built by analogy with a form of Zr₃Te, in space group I-4, lies 43 meV per atom below the crystal.", "Only some starts reach its moments, and DFT often gives such a metal moments that the real one lacks, so this one's may not be real."]}, "run_times": {"this_property": ["Our DFT code, r²SCAN single point with Bader charges (8 atoms, 588 k-points, spin-polarised): 2.2 min on 16 vCPUs (AMD EPYC)."]}}